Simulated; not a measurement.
{"formula": "ZnIn2Te2Se2", "space_group": "P1", "property": "infrared spectrum", "method": {"name": "r²SCAN+rVV10, from the harmonic vibrations at Γ and the Born charges, with the response to a field in r²SCAN", "program": "dft", "known_error": "In our tests of r²SCAN on 200 measured infrared and Raman lines of 41 crystals, half of the frequencies were within 1.6% and nine in ten within 7%, soft ones worst, but no intensity was compared with a measurement."}, "notes": ["By symmetry, the optical modes are 18A, seen in both Raman and infrared spectra.", "Only a few kinds of bond are examined in naming a mode's motion, so it may also stretch others.", "The lines are at their harmonic, transverse frequencies. Stability away from Γ wasn't calculated. Intensities are areas, averaged over directions and for a mole of the formula as it's written. A relative one has the largest as 100. Only the main shares of the kinetic energy are given.", "The values leave out spin–orbit coupling.", "The remaining notes are on the crystal's structure and ground state.", "The gap in r²SCAN+rVV10 is typically 20 to 30% too narrow, by our tests.", "With spin–orbit coupling a gap in r²SCAN+rVV10 is usually too narrow, so it needn't be nearer the real one than the gap without."], "caution": "Some of these results are doubtful; see the notes after them.", "values": {"infrared_active_lines": 18, "strongest_line_cm-1": 202, "its_intensity_km_per_mol": 256, "total_intensity_km_per_mol": 1137, "highest_polar_longitudinal_frequency_cm-1": 225, "lines": [{"frequency_cm-1": 58, "symmetry": "A", "relative_intensity": 0, "raman_active": true, "kinetic_energy": "Te 39%, In 38%"}, {"frequency_cm-1": 58, "symmetry": "A", "relative_intensity": 1, "raman_active": true, "kinetic_energy": "In 41%, Te 32%, Se 18%"}, {"frequency_cm-1": 68, "symmetry": "A", "relative_intensity": 2, "raman_active": true, "kinetic_energy": "In 34%, Te 24%, Zn 24%"}, {"frequency_cm-1": 74, "symmetry": "A", "relative_intensity": 0, "raman_active": true, "kinetic_energy": "Te 30%, In 28%, Se 22%"}, {"frequency_cm-1": 76, "symmetry": "A", "relative_intensity": 1, "raman_active": true, "kinetic_energy": "Te 40%, In 24%, Zn 19%"}, {"frequency_cm-1": 91, "symmetry": "A", "relative_intensity": 16, "raman_active": true, "kinetic_energy": "In 43%, Se 40%"}, {"frequency_cm-1": 117, "symmetry": "A", "relative_intensity": 0, "raman_active": true, "kinetic_energy": "Se 53%, Te 44%"}, {"frequency_cm-1": 146, "symmetry": "A", "relative_intensity": 11, "raman_active": true, "kinetic_energy": "Te 63%, Se 22%"}, {"frequency_cm-1": 155, "symmetry": "A", "relative_intensity": 1, "raman_active": true, "kinetic_energy": "Te 65%, Se 18%"}, {"frequency_cm-1": 164, "symmetry": "A", "relative_intensity": 50, "raman_active": true, "kinetic_energy": "Te 51%, In 45%"}, {"frequency_cm-1": 167, "symmetry": "A", "relative_intensity": 49, "raman_active": true, "kinetic_energy": "Zn 62%, Te 28%"}, {"frequency_cm-1": 172, "symmetry": "A", "relative_intensity": 35, "raman_active": true, "kinetic_energy": "In 51%, Te 31%"}, {"frequency_cm-1": 176, "symmetry": "A", "relative_intensity": 16, "raman_active": true, "kinetic_energy": "Zn 40%, In 24%, Se 23%"}, {"frequency_cm-1": 188, "symmetry": "A", "relative_intensity": 90, "raman_active": true, "kinetic_energy": "Se 53%, In 37%", "motion": "stretches In–Se"}, {"frequency_cm-1": 194, "symmetry": "A", "relative_intensity": 38, "raman_active": true, "kinetic_energy": "Se 62%, In 32%", "motion": "stretches In–Se"}, {"frequency_cm-1": 196, "symmetry": "A", "relative_intensity": 6, "raman_active": true, "kinetic_energy": "In 37%, Se 36%, Zn 24%", "motion": "stretches In–Se"}, {"frequency_cm-1": 202, "symmetry": "A", "relative_intensity": 100, "raman_active": true, "kinetic_energy": "Se 57%, In 30%", "motion": "stretches In–Se"}, {"frequency_cm-1": 207, "symmetry": "A", "relative_intensity": 27, "raman_active": true, "kinetic_energy": "Se 59%, Zn 22%", "motion": "stretches Zn–Se and In–Se"}]}, "structure": {"cell": {"a": 5.873, "b": 5.975, "c": 7.273, "alpha": 113.28, "beta": 113.78, "gamma": 89.95}, "sites": [["Zn", "1a", 0, 0, 0], ["In", "1a", 0.5018, 0.4708, 0.0062], ["In", "1a", 0.7307, 0.2332, 0.5034], ["Te", "1a", 0.1323, 0.6365, 0.7302], ["Te", "1a", 0.9264, 0.8531, 0.2739], ["Se", "1a", 0.344, 0.367, 0.2568], ["Se", "1a", 0.6118, 0.0805, 0.7504]], "relaxed_in": "r²SCAN+rVV10", "starting_structure": "a calculated one from the Open Quantum Materials Database"}, "ground_state": {"method": "r²SCAN+rVV10", "program": "dft", "energy_above_hull_meV_per_atom": 10, "magnetic_order": "none"}, "notes_on_the_results": {"notes": ["The second strongest line, at 188 cm⁻¹, is 90% as strong as the strongest, so a small error could make them change places.", "The Born charges, as means over directions and each element's atoms, are 2.09 for Zn, 2.80 for In, −1.64 for Te and −2.20 for Se. A line's dipole needn't follow from the mean Born charges, since their principal values run from −2.16 to −0.72 for Te and from −2.76 to −1.25 for Se."]}, "run_times": {"this_property": ["r²SCAN+rVV10 finite-difference Γ-point phonons with their ground state (7 atoms, 150 k-points): 5.6 min on 16 vCPUs (AMD EPYC).", "r²SCAN DFPT permittivity and Born charges with their ground state (7 atoms, 150 k-points, 567-point k-mesh for the density and further k-points of its own for the field's response): 3.6 min on 16 vCPUs (AMD EPYC).", "Together these used 2.5 vCPU-hours."]}}